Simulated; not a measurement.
{"formula": "SrCaMo2O8", "space_group": "I-4m2", "property": "surface energy and band edges", "of": {"face": "(1 0 1)", "terminations": ["O, with MoO at 1.78 Å and 2 O at 2.57 Å beneath it as cut", "O, with Mo at 1.74 Å, O at 1.87 Å and 2 O at 2.54 Å beneath it as cut"]}, "method": {"name": "r²SCAN on a slab, with HSE06 for the band edges that are marked so", "program": "dft", "known_error": "In our tests on ten faces, ionisation energies were on average 0.4 eV off in HSE06 and 0.8 in r²SCAN, and up to 1.1 and 1.7 too low (MgO), and seven faces' affinities 0.3 and 0.4 eV off on average, and up to 0.9 and 1.2; the surface energy is untested."}, "notes": ["The band edges are the crystal's own, and leave out the face's states in the gap, which either side may hold.", "The cut isn't flat, but goes round some atoms.", "The cut breaks 7.9 Ca–O (2.43 to 2.62 Å) and 7.9 Sr–O (2.46 to 2.68 Å) bonds per nm², for the two new faces together.", "The slab's two sides differ, so its energy and stress are their means, and any pair of numbers is in the order of the terminations.", "The slab is bare and stoichiometric. A learned potential (PET-OMat) chose its cut and starting positions, from which r²SCAN relaxed it, with its middle held. A reconstruction may have been missed.", "The remaining notes are on the crystal's structure and ground state.", "In a wide-gap oxide of Ti, V, Nb, Ta, Mo or W, the gap in r²SCAN is typically 0 to 15% below the measured edge of absorption, by our tests."], "caution": "Some of these results are doubtful; see the notes after them.", "structure": {"cell": {"a": 7.53, "c": 6.707}, "sites": [["Sr", "2a", 0, 0, 0], ["Ca", "2c", 0, 0.5, 0.25], ["Mo", "2b", 0, 0, 0.5], ["Mo", "2d", 0, 0.5, 0.75], ["O", "8i", 0.187, 0, 0.6598], ["O", "8i", 0.3184, 0, 0.084]], "relaxed_in": "r²SCAN", "starting_structure": "a calculated one from the Alexandria database", "slab": {"atoms": 48, "thickness_A": 20.0, "surface_cell": {"a": 6.29, "b": 6.29, "gamma": 106.5}}}, "values": {"mean_surface_energy_J_per_m2": 0.63, "ionisation_energy_eV": [9.37, 9.53], "electron_affinity_eV": [5.09, 5.24], "ionisation_energy_hse06_eV": [10.15, 10.32], "electron_affinity_hse06_eV": [4.8, 4.96], "filled_surface_states_above_valence_top_eV": 0.94, "mean_tensile_surface_stress_averaged_over_directions_N_per_m": 0.3, "outer_atoms_move_out_from_slab_middle_A": [{"O": -0.1}, {"O": -0.11}]}, "ground_state": {"method": "r²SCAN", "program": "dft", "energy_above_hull_meV_per_atom": 51, "magnetic_order": "none"}, "notes_on_the_results": {"notes": ["The surface stress isn't converged with thickness: a thinner slab gives 0.6 N/m.", "Another cut of this face gives 0.53 J/m², as the mean of its two sides."]}, "run_times": {"this_property": ["The learned potential PET-OMat, first guess at the structure, which DFT may not use (12 atoms): 9 s on 4 vCPUs (Intel Xeon).", "The learned potential PET-OMat, screening and relaxations of candidate slabs, 3 runs (at most 128 atoms): from 2.6 min (1 face) to 13 min (13 faces) on 16 vCPUs (AMD EPYC), summing to 19 min.", "r²SCAN relaxation in a fixed cell, 8 runs (9 k-points, cell with vacuum): from 12 s (24 atoms, 5 steps) to 41 s (48 atoms, 8 steps) on 16 vCPUs (AMD EPYC), summing to 3.2 min.", "r²SCAN single point, 9 runs: from 13 s (12 atoms, 80 k-points) to 40 s (36 atoms, 9 k-points, cell with vacuum) on 4 vCPUs (AMD EPYC), summing to 3.6 min.", "r²SCAN single point, 9 runs (cell with vacuum): from 15 s (36 atoms, 16 k-points) to 29 s (48 atoms, 16 k-points) on 16 vCPUs (AMD EPYC), summing to 3.3 min.", "r²SCAN single point with band energies, 4 runs (cell with vacuum): from 27 s (36 atoms, 16 k-points, bands at 20 k-points) to 43 s (48 atoms, 16 k-points, bands at 13 k-points) on 16 vCPUs (AMD EPYC), summing to 2.4 min.", "r²SCAN single point with band energies, 2 runs (12 atoms, bands at 1 k-point): 6 s (3×3×3 k-mesh) and 8 s (32 k-points) on 4 vCPUs (AMD EPYC).", "HSE06 single point with band energies (12 atoms, 3×3×3 k-mesh, bands at 1 k-point): 8 s on 16 vCPUs (AMD EPYC).", "HSE06 single point, 4 runs (4 k-points, cell with vacuum): from 11 s (24 atoms) to 31 s (36 atoms) on 16 vCPUs (AMD EPYC), summing to 92 s.", "Together these used 8.1 vCPU-hours.", "These runs were for 4 cuts of its faces together."]}}